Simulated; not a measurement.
{"formula": "LaYAl2", "space_group": "Imm2", "property": "orbital make-up of the electronic states", "method": {"name": "r²SCAN, with Löwdin's projections of the states", "program": "our DFT code", "known_error": "In our tests on 61 crystals, our DFT code and VASP agreed within 0.05 eV on a centre and 1 point on a share nine times in ten, but another choice of orbitals often changes a share by 10 to 60% of itself, and typically moves a centre by 0.1 eV, or by 0.3 for an early metal's d and 0.7 for a metal's p."}, "notes": ["Our DFT code projects the states on free atoms' orbitals, made orthogonal by Löwdin's method, and our own script averages over energy, so counts and shares are approximate.", "A shell's centre is the mean energy of the middle 80% of its filled states, over all its element's atoms, and its marks are the means around their 10% and 90% points. Its count includes its share of the bonds, so a formally empty shell has one too.", "Energies are from the Fermi level, and states are counted down to −12 eV, or −17 for La 5d, Y 4d and Al 3p. A shell may have gaps between its marks, so its centre is a mean and needn't be a level. Weight in a distant band can pull a mark far out, and the centre too.", "Densities of states are of both spins, and are converged to about 5%, except beside narrow peaks and in dips. Those at the Fermi level are averaged over about 0.1 eV, so beside a steep edge they take in its tail.", "The rest of the states lies in shells that aren't named, such as most elements' outer s, or in no orbital, as between the atoms. Most metals' empty p shells aren't projected on, so their neighbours' counts and shares take in part of that weight.", "The d shells of La and Y are wide enough to take in part of the neighbours' states, so their weight in the filled states and at the Fermi level can be too high.", "The f shell of La is empty in the free atom, so its count is mixed in from other states, and its weight in the filled states and at the Fermi level depends much on the projection."], "caution": "The crystal's structure or ground state is in some doubt; see the notes after the results.", "structure": {"cell": {"a": 3.999, "b": 4.886, "c": 10.517}, "sites": [["La", "2a", 0, 0, 0], ["Y", "2b", 0, 0.5, 0.2284], ["Al", "2a", 0, 0, 0.4386], ["Al", "2b", 0, 0.5, 0.7736]], "relaxed_in": "r²SCAN", "starting_structure": "a calculated one from the Alexandria database"}, "values": {"filled_shells": {"La 5d": {"electrons_per_atom": 2.4, "centre_eV": -1.55, "lower_mark_eV": -4.6, "upper_mark_eV": -0.4}, "La 4f": {"electrons_per_atom": 0.1, "centre_eV": -1.01, "lower_mark_eV": -3.1, "upper_mark_eV": -0.2}, "Y 4d": {"electrons_per_atom": 2.0, "centre_eV": -1.48, "lower_mark_eV": -4.8, "upper_mark_eV": -0.3}, "Al 3p": {"electrons_per_atom": 2.2, "centre_eV": -1.96, "lower_mark_eV": -5.4, "upper_mark_eV": -0.5}}, "states_at_the_fermi_level_per_eV_per_atom": 0.46, "mean_states_per_eV_per_atom_in_ranges_from_the_fermi_level": {"−1.5 to 0 eV": 0.84, "−0.3 to 0 eV": 0.48, "0 to 0.3 eV": 0.46, "0 to 1.5 eV": 0.67}, "shares_at_the_fermi_level_percent": {"La 5d": 29, "Al 3p": 29, "Y 4d": 28, "La 4f": 4, "the rest": 10}, "states_at_the_fermi_level_per_eV_per_atom_of_its_element": {"La 5d": 0.54, "La 4f": 0.067, "Y 4d": 0.52, "Al 3p": 0.27}}, "ground_state": {"method": "r²SCAN", "program": "our DFT code", "energy_above_hull_meV_per_atom": 83, "magnetic_order": "none"}, "notes_on_the_results": {"notes": ["Within 1.5 eV of the Fermi level the density of states, per eV and atom and averaged over about 0.1 eV, is highest (1.25) at −0.50 eV. It stays above half of that from −1.78 to −0.28 eV, which reaches beyond those 1.5 eV. Within 1.5 eV of the Fermi level it is lowest (0.45) at +0.15 eV.", "The remaining notes are on the crystal's structure and ground state.", "Another structure of this formula, one built by analogy in space group Fm-3m, lies 14 meV per atom below the crystal."]}, "run_times": {"this_property": ["Our DFT code, r²SCAN single point with density of states (4 atoms, 10×10×10 k-mesh, 18×18×18 k-mesh for the density of states): 36 s on 16 vCPUs (Intel Xeon)."]}}